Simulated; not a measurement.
{"formula": "Cs2HgF4", "space_group": "I4/mmm", "property": "vacancy", "of": {"defect": "Cs vacancy", "charge": 0}, "method": {"name": "r²SCAN supercell, relaxed in a fixed cell", "program": "dft", "known_error": "In 25 pure metals the vacancy's energy was 0.3 eV from the measured one on average and up to 1.1 eV off, and five vacancies other than O's in compounds with a gap were 0.2 to 1.1 eV too low; no alloy or metallic compound was checked, and of magnetic compounds only two oxides, whose O vacancies were 0.3 and 0.9 eV too high."}, "notes": ["It is in a supercell of 63 atoms that repeats every 12.2 Å.", "In the compound the chemical potential of Cs is at most its element's, and wherever it is lower, the vacancy costs less by as much.", "Only the neutral defect was calculated, though in a crystal with a gap a charged one may cost less.", "The values leave out spin–orbit coupling.", "The remaining notes are on the crystal's structure and ground state.", "The gap of a halide in r²SCAN is typically 25 to 35% too narrow, by our tests.", "With spin–orbit coupling a gap in r²SCAN is usually too narrow, so it needn't be nearer the real one than the gap without."], "caution": "Some of these results are doubtful; see the notes after them.", "values": {"formation_energy_with_its_atom_put_in_its_element_eV": 5.33, "the_same_with_no_atom_moved_eV": 5.88, "element_as": "bcc Cs (space group Im-3m)", "change_of_net_moment_muB": 0.9}, "structure": {"cell": {"a": 4.646, "c": 14.506}, "sites": [["Cs", "4e", 0, 0, 0.3569], ["Hg", "2a", 0, 0, 0], ["F", "4c", 0, 0.5, 0], ["F", "4e", 0, 0, 0.1545]], "relaxed_in": "r²SCAN", "starting_structure": "a calculated one from the Materials Project"}, "ground_state": {"method": "r²SCAN", "program": "dft", "energy_above_hull_meV_per_atom": 0, "magnetic_order": "none"}, "notes_on_the_results": {"notes": ["Relaxing moves the nearest atoms: 9 F by 0.13 to 0.28 Å outwards.", "The crystal's gap in r²SCAN is 2.59 eV, and the vacancy leaves 1.0 holes in the valence band or near it. Electrons or holes crowd the band of so small a cell, and an estimate of that, 0.03 eV, has been taken off the energy.", "Many real oxides, nitrides and halides trap a hole on one or two anions beside a cation's vacancy, and a functional without exact exchange tends to spread it. So such a vacancy's empty levels may lie much deeper in the gap, and nothing here shows that it is a shallow acceptor.", "A learned potential (PET-OMat) gave DFT its first guess, and found no other low minimum by pushing the atoms around this vacancy."]}, "run_times": {"this_property": ["The learned potential PET-OMat, relaxations of a supercell with a vacancy (62 atoms, 1 defect position): 41 s on 16 vCPUs (AMD EPYC).", "r²SCAN relaxation in a fixed cell, 3 runs (4 k-points): from 17 s (63 atoms, 5 steps) to 21 s (62 atoms, spin-polarised, 2 steps) on 16 vCPUs, summing to 56 s.", "r²SCAN single point, 4 runs: from 5 s (7 atoms, 144 k-points) to 63 s (62 atoms, 4 k-points, spin-polarised) on 4 vCPUs (AMD EPYC), summing to 3.0 min.", "r²SCAN single point (62 atoms, 16 k-points, spin-polarised): 40 s on 16 vCPUs (AMD EPYC).", "Together these used 48 vCPU-minutes.", "Its runs, timed or not, include those on the perfect crystal, but not any shared ones behind its element's energy."]}}